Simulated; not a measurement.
{"formula": "Cs2C2O4", "space_group": "P2_1/c", "property": "point defect", "of": {"defect": "O vacancy", "site": ["O", "4e", 0.5002, 0.152, 0.7657]}, "method": {"name": "r²SCAN supercell at one k-point, searched from several starting structures in PBEsol, corrected for its size, and set against HSE06's band edges", "program": "VASP 6.6.1, with our DFT code for the band edges and the permittivity, and pydefect 0.10.1 for the correction", "known_error": "Seven anion vacancies' levels were 0.6 eV from measured ones on average; formation energies were 0.5 eV off for Schottky and Frenkel pairs, nearly all in halides, and a like calculation of neutral oxygen vacancies was 0.8 eV off."}, "notes": ["The remaining notes are on the crystal's structure and ground state.", "The gap in r²SCAN is typically 20 to 30% too narrow, by our tests."], "caution": "Some of these results are doubtful; see the notes after them.", "structure": {"cell": {"a": 6.587, "b": 10.968, "c": 8.641, "beta": 97.28}, "sites": [["Cs", "4e", 0.2144, 0.2018, 0.0177], ["Cs", "4e", 0.2693, 0.5894, 0.1663], ["C", "4e", 0.1894, 0.5563, 0.7754], ["C", "4e", 0.3343, 0.6085, 0.6671], ["O", "4e", 0.046, 0.625, 0.8052], ["O", "4e", 0.2262, 0.0494, 0.3297], ["O", "4e", 0.2768, 0.6072, 0.5227], ["O", "4e", 0.5002, 0.152, 0.7657]], "relaxed_in": "r²SCAN", "starting_structure": "a measured one from the Crystallography Open Database"}, "values": {"stable_charges": null, "transition_levels": null, "formation_energy_with_fermi_level_at_valence_band_top_eV": null, "formation_energy_with_fermi_level_in_mid_gap_eV": null}, "ground_state": {"method": "r²SCAN", "program": "our DFT code", "energy_above_hull_meV_per_atom": 19, "magnetic_order": "none"}, "notes_on_the_results": {"notes": ["Charges from +2 to −2 were calculated, in a supercell of 64 atoms whose images lie 10.2 Å apart. There, at one mean-value k-point, away from Γ, VASP relaxed eleven defect structures with PBEsol, and then, with r²SCAN, the best at each charge that the defect held. A relaxation stops, often at its first step in the second functional, once it is predicted to gain under 4 meV more in the first or 8 meV in the second, and that gain is counted. One that runs out of steps may have up to 50 meV left. The size correction (after Kumagai and Oba) uses a static permittivity of 5.9 to 7.0 by axis. Of three sites it is on the one that is lowest at a charge of 0, by 0.07 and 0.08 eV in PBEsol. Its other charges were started only there, and on another site its levels may differ. Of the four sites that O has, only three were calculated.", "The band edges are HSE06's, by our DFT code, 5.9 eV apart. Aligned by the mean electrostatic potential, HSE06's valence-band top lies 0.81 eV below r²SCAN's, and its conduction-band bottom 0.43 eV above r²SCAN's, whose gap is 4.67 eV with the supercell's settings. Unless it is said below, a deep level stays put while those edges move, so its depth changes by that edge's shift.", "The defect's levels aren't settled, since at a charge of +2 the whole cell rearranged. Started from the same rearrangement, the perfect supercell gains nothing that matters in PBEsol, so the rearrangement is the defect's own, and reaches too far for this cell.", "The study goes on without counting those runs of the defect, so none of the numbers below is settled. That leaves no calculated state at a charge of +2, though one there may be stable. It may lie far lower, so any formation energy below may be far too high, and any charge beyond those that were calculated is a guess. As the Fermi level rises through the gap, the defect's charge goes from +1 to 0, then −1, then −2. (+1/0) lies 2.30 eV above the valence-band top and 3.61 eV below the conduction-band bottom. (0/−1) lies 4.58 eV above the valence-band top and 1.33 eV below the conduction-band bottom. (−1/−2) lies 5.69 eV above the valence-band top and 0.23 eV below the conduction-band bottom.", "At a charge of 0, its nearest C (at first 1.26 Å away) moves about 0.15 Å inwards. At a charge of −1, with one unpaired electron and 64% of the atoms' spin on one C and one O, its nearest C (at first 1.26 Å away) moves about 0.15 Å outwards. At a charge of +1, with one unpaired electron and 72% of the atoms' spin on one C and one O, its nearest C (at first 1.26 Å away) moves about 0.05 Å inwards. At a charge of −2, its nearest C (at first 1.26 Å away) moves about 0.45 Å outwards.", "Formation energy, not settled: 2.62 eV with the Fermi level in mid-gap (0.32 eV at the valence-band top and 1.06 eV at the conduction-band bottom), under the conditions of growth that favour the defect most, with a chemical potential, counted from the element at 0 K, of −2.25 eV for O, in equilibrium with elemental C, solid Cs₂C₂O₅ from our own calculations and solid Cs₂CO₃ from the Materials Project. These energies put the crystal 19 meV per atom above its competing phases of other formulas, which is within the functional's error, so it is taken as level with them, which narrows the chemical potentials' range or fixes them.", "At a charge of +1 the defect can capture an electron from the conduction-band bottom, which frees 3.61 eV. Its luminescence isn't settled, since its levels aren't, so these numbers are only for information. The atoms then move, by 5.5 amu^½ Å in mass-weighted distance, and give 1.18 eV to phonons, so the emission peaks at 2.43 eV. Of that relaxation, 0.46 eV is the correction for the cell's size, mostly for the ions' polarisation beyond it. The motion and its forces are only those within the cell. By the forces that set off that motion, the phonons' mean energy is 137 meV, and so the Huang–Rhys factor is 8.6. That makes the band 0.95 eV wide at half its height in the cold, and 0.95 eV at 300 K. The two states' parabolas cross 1.2 eV up, which is the classical barrier to capture without light. Any error in HSE06's gap passes into these energies.", "At a charge of +2 at least one starting structure didn't settle, or rearranged the whole cell, and is left out. That near the conduction-band bottom, and at so high a charge, (−1/−2) may not lie in the gap at all, given the error of the correction for the cell's size.", "These further numbers aren't settled. A state at a charge of +2 isn't counted, since the whole cell rearranged. If it is counted, then by r²SCAN's own states, at +2, +1, 0, −1 and −2, (+2/+1) lies 1.11 eV above the valence-band top.", "The remaining notes are on the crystal's structure and ground state.", "Only estimates put some other structures of this formula higher, so one may still be lower. They rest partly on a stored DFT result in our DFT code's r²SCAN+rVV10, shifted by a fit to the scale of our DFT code's r²SCAN, and partly on a structure that a learned potential relaxed, and DFT didn't."]}, "run_times": {"this_property": ["Our DFT code, r²SCAN single point (32 atoms, 20 k-points): 27 s on 4 vCPUs (AMD EPYC).", "Our DFT code, HSE06 single point with band energies (32 atoms, 12 k-points, bands at 2 k-points): 3.5 min on 16 vCPUs (AMD EPYC).", "Our DFT code, r²SCAN single point with band energies (32 atoms, 45 k-points, bands at 4 k-points): 11 s on 16 vCPUs (AMD EPYC).", "Our DFT code, r²SCAN DFPT Γ-point phonons, permittivity and Born charges with their ground state (32 atoms, 20 k-points, further k-points of its own for the field's response): 81 s on 16 vCPUs (AMD EPYC).", "pydefect, finite-size charge corrections, 12 runs: 2 to 3 s each on 4 vCPUs (AMD EPYC), summing to 27 s.", "Its runs, timed or not, include those on the perfect crystal, and any on an element, but not those behind its hull of competing phases."]}}